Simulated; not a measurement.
{"formula": "Zn2NiPoO6", "space_group": "C2/c", "property": "relaxed structure and formation energy", "method": {"name": "r²SCAN+U (U = 2.4 eV on Ni)", "program": "our DFT code", "known_error": "On oxides and halides with a U in our tests, it missed measured formation enthalpies by 0.03 eV per atom and volumes by 1% on average."}, "notes": ["DFT took every step of the relaxation. No distortion of lower symmetry was looked for, except any that an order of spins or orbitals brings, so the crystal may be unstable against one.", "The values with spin–orbit coupling rest on a further run, with no atom moved and the spins started along c. All the others leave it out. In our tests on six compounds, our DFT code and VASP differed by 0.01 eV per atom on average in the coupling's effect on the formation energy.", "The hull is built from a list of measured and predicted phases of these elements, in the same method. Most of those were relaxed by a learned potential and then loosely by DFT, which in a few left the potential's cell as it was.", "The energies of the metals with a U, and of O₂, F₂ and Cl₂, each have a shift that is fitted to measured formation enthalpies.", "The density takes Po's mass number as 209.", "A label such as O1 counts that element's sites, in the structure's order.", "Our list of phases has no other structure of this formula, so none was compared.", "Nearly all the compounds of Po from which the hull is built are copies of like elements' compounds, so a missing competing phase is likelier than usual.", "Polonium has no stable isotope, so this crystal is radioactive.", "r²SCAN+U can choose the wrong magnetic order, or give one to a crystal that really has none."], "caution": "Some of these results are doubtful; see the notes after them.", "structure": {"cell": {"a": 10.45, "b": 8.747, "c": 5.438, "beta": 112.7}, "sites": [["Zn", "8f", 0.2113, 0.0913, 0.3821], ["Ni", "4e", 0, 0.4151, 0.25], ["Po", "4e", 0, 0.7616, 0.25], ["O", "8f", 0.1082, 0.4144, 1.0054], ["O", "8f", 0.1235, 0.0777, 0.9963], ["O", "8f", 0.1252, 0.2611, 0.5241]], "relaxed_in": "r²SCAN+U (U = 2.4 eV on Ni)", "before_relaxation": {"source": "a guess, made by putting other elements into another crystal's structure, with its cell estimated from like compounds, by learned potentials and a fit to DFT's volumes", "space_group": "C2/c", "cell": {"a": 10.691, "b": 8.944, "c": 5.263, "beta": 109.85}, "sites": [["Zn", "8f", 0.2063, 0.0909, 0.3652], ["Ni", "4e", 0, 0.4124, 0.25], ["Po", "4e", 0, 0.7574, 0.25], ["O", "8f", 0.1057, 0.4085, 0.9869], ["O", "8f", 0.1149, 0.0871, 0.9768], ["O", "8f", 0.1238, 0.2598, 0.5353]]}}, "values": {"formation_energy_eV_per_atom": -1.233, "energy_above_hull_meV_per_atom": 64, "band_gap_eV": 0.0, "states_at_fermi_level_per_eV_per_atom": 0.04, "unenhanced_sommerfeld_coefficient_mJ_per_K2_per_mol_of_atoms": 0.09, "density_g_per_cm3": 7.16, "volume_Å3_per_atom": 11.46, "magnetic_order": "antiferromagnetic", "kind_of_order_is_decided_in_this_method": false, "net_moment_μB_per_formula_unit": 0.0, "formation_energy_with_spin_orbit_eV_per_atom": -1.161, "band_gap_with_spin_orbit_eV": 0.0, "states_at_fermi_level_with_spin_orbit_per_eV_per_atom": 0.03, "dimensions_of_bonding": 3, "is_polar": false, "nearest_neighbours_Å": {"Zn–O": 1.94, "Po–O": 2.03, "Ni–O": 2.05}, "neighbours": {"Zn": "5 O (4 at 1.94 to 2.04 and 1 at 2.33 Å) [ZnO₅ square pyramid]", "Ni": "6 O (4 at 2.05 and 2 at 2.06 Å) [NiO₆ octahedron, angles 82 to 98°]", "Po": "6 O (2 at 2.03, 2 at 2.09 and 2 at 2.12 Å) [PoO₆ octahedron, angles 81 to 94°]", "O1": "2 Ni at 2.05 Å, 1 Po at 2.09 Å and 1 Zn at 2.33 Å", "O2": "2 Zn at 1.94 and 1.96 Å and 1 Po at 2.03 Å", "O3": "2 Zn at 2.04 Å, 1 Ni at 2.06 Å and 1 Po at 2.12 Å"}, "shortest_distances_of_other_pairs_Å": {"Zn–Ni": 2.91, "Ni–Po": 3.03, "Zn–Zn": 3.03, "Ni–Ni": 3.1, "Zn–Po": 3.53}, "lowest_mixture_of_other_formulas": [{"formula": "ZnNi2O4", "space_group": "I4_1/a", "share_of_atoms": 0.35, "formation_energy_eV_per_atom": -1.222, "structure_is_from": "the Materials Project"}, {"formula": "PoO2", "space_group": "Pbca", "share_of_atoms": 0.3, "formation_energy_eV_per_atom": -1.189, "structure_is_by_analogy": true}, {"formula": "ZnO", "space_group": "P6_3mc", "share_of_atoms": 0.3, "formation_energy_eV_per_atom": -1.71, "structure_is_from": "the Materials Project"}, {"formula": "O2", "share_of_atoms": 0.05}], "energy_above_that_mixture_meV_per_atom": 64}, "notes_on_the_results": {"notes": ["The states at the Fermi level are averaged over about 0.1 eV. Its bands overlap so little that this average may be what gives it most of them, so they and the Sommerfeld coefficient are only rough.", "Through its 5 O, Zn shares edges with 1 Zn and 1 Ni, and corners with 2 Zn (Zn–O–Zn 108°), 2 Ni and 5 Po. Through its 6 O, Ni shares edges with 2 Zn, 2 Ni and 3 Po, and corners with 4 Zn. Through its 6 O, Po shares edges with 3 Ni, and corners with 10 Zn.", "The formation energy is relative to hcp Zn, Ni's fitted energy, simple cubic Po and O₂'s fitted energy.", "The PoO₂ in the mixture lies 73 meV per atom below a measured form, which is in space group Fm-3m (COD 1534201).", "The relaxed crystal is itself among the listed phases, one built by analogy with a form of Zn₂NiTeO₆.", "The magnetic order is undecided, since the lowest states are too close to rank with confidence.", "Occupations of the d shells' natural orbitals, out of 1 for each spin, with U = 2.4 eV on Ni: Ni, majority 1.00, 0.99 × 4 and minority 0.99 × 2, 0.98, 0.17 × 2.", "The electrons with a U may settle in several states, and this is the lowest that a search found in this cell.", "It has no gap, as the valence and conduction bands overlap, by at least 0.03 eV.", "With spin–orbit coupling it has no gap, as the valence and conduction bands touch. Without it there is none, as they overlap by at least 0.03 eV.", "The crystal comes out as a metal with its U, which suits insulators: a U favours moments, and an order of charges or orbitals that would open a gap can be missed."]}, "run_times": {"relaxation_and_ground_state": ["Our DFT code, r²SCAN+U single point, 3 runs (20 atoms): from 59 s to 2.2 min (both of those: 45 k-points, spin-polarised) on 4 vCPUs (Intel Xeon), summing to 4.8 min.", "Our DFT code, r²SCAN+U single point, 19 runs: from 15 s (20 atoms, 96 k-points, spin-polarised, light settings) to 3.5 min (40 atoms, 216 k-points, spin-polarised) on 16 vCPUs (Intel Xeon), summing to 22 min.", "Our DFT code, r²SCAN+U search for the lowest filling of the orbitals, 2 runs (spin-polarised, light settings): 37 s (40 atoms, 6 k-points) and 2.0 min (20 atoms, 12 k-points) on 4 vCPUs (Intel Xeon).", "Our DFT code, r²SCAN+U relaxation, 3 runs (20 atoms): from 1.8 min (175 k-points, spin-polarised, 3 steps) to 5.2 min (175 k-points, 20 steps) on 16 vCPUs (Intel Xeon), summing to 12 min.", "Our DFT code, r²SCAN+U single point with band energies, 3 runs (40 atoms, 216 k-points, spin-polarised): from 2.5 min (bands at 30 k-points) to 6.6 min (bands at 174 k-points) on 16 vCPUs (Intel Xeon), summing to 13 min.", "Our DFT code, r²SCAN+U single point with density of states (40 atoms, 54 k-points, 432-point k-mesh for the density of states, spin-polarised): 2.3 min on 16 vCPUs (Intel Xeon).", "Our DFT code, r²SCAN+U+SOC single point with density of states (40 atoms, 54 k-points, 432-point k-mesh for the density of states): 71 min on 16 vCPUs (Intel Xeon).", "Our DFT code, r²SCAN+U+SOC single point with band energies (40 atoms, 54 k-points, bands at 15 k-points): 20 min on 16 vCPUs (Intel Xeon).", "Together these used 38 vCPU-hours."]}}